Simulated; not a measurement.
{"formula": "CsZnO", "space_group": "Immm", "property": "orbital make-up of the electronic states", "method": {"name": "r²SCAN+rVV10, with Löwdin's projections of the states", "program": "our DFT code", "known_error": "In our tests on 61 crystals, our DFT code and VASP agreed within 0.05 eV on a centre and 1 point on a share nine times in ten, but another choice of orbitals often changes a share by 10 to 60% of itself, and typically moves a centre by 0.1 eV, or by 0.3 for an early metal's d and 0.7 for a metal's p."}, "notes": ["Our DFT code projects the states on free atoms' orbitals, made orthogonal by Löwdin's method, and our own script averages over energy, so counts and shares are approximate.", "A shell's centre is the mean energy of the middle 80% of its filled states, over all its element's atoms, and its marks are the means around their 10% and 90% points. Its count includes its share of the bonds, so a formally empty shell has one too.", "What a shell has below the lowest energy that is counted, as in the 2s bands of N, O and F, is left out, so its count can be short.", "In our tests against measurement (in arXiv:1505.05245 and arXiv:2007.11150), r²SCAN put the d states of Zn and Cd 1.6 to 3.2 eV too high.", "Energies are from the valence-band top, and states are counted down to −12 eV, or −17 for Cs 5p and Zn 3d. A shell may have gaps between its marks, so its centre is a mean and needn't be a level. Weight in a distant band can pull a mark far out, and the centre too.", "The shares of the highest filled and the lowest empty state are means over any states that are degenerate with them. Those within 0.3 eV can differ, since a flatter band nearby can outweigh that state.", "The empty d shell of Cs isn't projected on, so the other atoms' shares take in part of that weight.", "These states are calculated without spin–orbit coupling, which would split Cs 5p.", "The remaining notes are on the crystal's structure and ground state.", "The gap of an oxide of Zn, Cd, In or tetravalent Sn in r²SCAN+rVV10 is often half the real one."], "caution": "Some of these results are doubtful; see the notes after them.", "structure": {"cell": {"a": 4.98, "b": 5.81, "c": 11.146}, "sites": [["Cs", "4i", 0, 0, 0.2992], ["Zn", "4e", 0.236, 0, 0], ["O", "4j", 0.5, 0, 0.128]], "relaxed_in": "r²SCAN+rVV10", "starting_structure": "a guess, made by putting other elements into another crystal's structure, and relaxing or resizing it with learned potentials"}, "values": {"filled_shells": {"Cs 5p": {"electrons_per_atom": 5.9, "centre_eV": -8.88, "lower_mark_eV": -9.3, "upper_mark_eV": -8.3}, "Zn 3d": {"electrons_per_atom": 9.9, "centre_eV": -6.13, "lower_mark_eV": -6.6, "upper_mark_eV": -5.2}, "O 2p": {"electrons_per_atom": 5.4, "centre_eV": -2.37, "lower_mark_eV": -5.4, "upper_mark_eV": -1.0}}, "shares_within_0.3_eV_of_the_valence_band_top_percent": {"O 2p": 52, "Zn 3d": 5, "the rest": 43}, "shares_within_0.3_eV_of_the_conduction_band_bottom_percent": {"O 2p": 8, "the rest": 92}, "shares_of_the_highest_filled_state_percent": {"O 2p": 53, "Zn 3d": 4, "the rest": 42}, "shares_of_the_lowest_empty_state_percent": {"the rest": 100}}, "ground_state": {"method": "r²SCAN+rVV10", "program": "our DFT code", "energy_above_hull_meV_per_atom": 33, "magnetic_order": "none"}, "notes_on_the_results": {"notes": ["The highest energy at which Cs 5p holds most of the states is −8.22 eV, and the next band begins 1.10 eV above that.", "The rest of the states lies in shells that aren't named, such as most elements' outer s, or in no orbital, as between the atoms. At the valence-band top and conduction-band bottom it is so large that the named shells are a poor description. Most metals' empty p shells aren't projected on, so their neighbours' counts and shares take in part of that weight."]}, "run_times": {"this_property": ["Our DFT code, r²SCAN+rVV10 single point with density of states (6 atoms, 6×6×6 k-mesh, 12×12×12 k-mesh for the density of states): 13 s on 16 vCPUs (AMD EPYC)."]}}